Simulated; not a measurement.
{"formula": "Ca2Co", "space_group": "Pnma", "property": "relaxed structure and formation energy", "method": {"name": "r²SCAN+rVV10", "program": "dft", "known_error": "On layered crystals in our tests, it missed measured formation enthalpies by 0.08 eV per atom and volumes by 1.9% on average. Its competing phases and elements may have used any of our builds. Put on one zero, their energies agreed within 0.13 meV per atom in nine of ten, but about one magnetic run in fifty ended in another state."}, "notes": ["A learned potential took the relaxation's first steps, and DFT finished it. No distortion of lower symmetry was looked for, except any that an order of spins or orbitals brings, so the crystal may be unstable against one.", "The hull is built from a list of measured and predicted phases of these elements, in the same method. Most of those were relaxed by a learned potential and then loosely by DFT, which in a few left the potential's cell as it was.", "In our tests the cohesive energies of 22 transition metals missed by 0.4 eV per atom on average, and a compound carries its elements' errors in proportion.", "The states at the Fermi level are averaged over about 0.1 eV.", "A label such as Ca1 counts that element's sites, in the structure's order.", "r²SCAN puts the magnetic metals Cr, Fe and Co too low in energy beside many of their compounds, so one that has been made can seem unstable, most of all where that element is among its competing phases. In our tests, the formation energies of CoSb, Co₂P, Zr₂Co, HfCo₂, FeGe, FeSi and Cr₃Si lay about 0.1 to 0.2 eV per atom above measured ones, but those of Pt's alloys with Cr or Fe (CrPt₃, FePt, FePt₃ and Fe₃Pt) lay about as far below.", "r²SCAN+rVV10 can give a metal moments that are too large, or that the real one lacks, and can choose the wrong order."], "caution": "Some of these results are doubtful; see the notes after them.", "structure": {"cell": {"a": 6.046, "b": 3.986, "c": 14.93}, "sites": [["Ca", "4c", 0.1231, 0.25, 0.1641], ["Ca", "4c", 0.3691, 0.25, 0.9118], ["Co", "4c", 0.4212, 0.25, 0.5115]], "relaxed_in": "r²SCAN+rVV10", "before_relaxation": {"source": "a calculated one from the Open Quantum Materials Database", "space_group": "Pnma", "cell": {"a": 5.952, "b": 3.968, "c": 14.578}, "sites": [["Ca", "4c", 0.1265, 0.25, 0.1638], ["Ca", "4c", 0.3675, 0.25, 0.9105], ["Co", "4c", 0.4224, 0.25, 0.5106]]}}, "values": {"formation_energy_eV_per_atom": 0.131, "energy_above_hull_meV_per_atom": 131, "cohesive_energy_eV_per_atom": 3.01, "band_gap_eV": 0.0, "states_at_fermi_level_per_eV_per_atom": 0.83, "unenhanced_sommerfeld_coefficient_mJ_per_K2_per_mol_of_atoms": 1.97, "density_g_per_cm3": 2.57, "volume_Å3_per_atom": 29.99, "magnetic_order": "antiferromagnetic", "kind_of_order_is_decided_in_this_method": true, "net_moment_μB_per_formula_unit": 0.0, "dimensions_of_bonding": 2, "is_polar": false, "nearest_neighbours_Å": {"Co–Co": 2.24, "Ca–Co": 2.89}, "neighbours": {"Ca1": "3 Co (1 at 2.89 and 2 at 3.04 Å) and 4 Ca (2 at 3.76 and 2 at 3.83 Å)", "Ca2": "4 Co (1 at 2.94, 2 at 3.04 and 1 at 3.53 Å) and 6 Ca (2 at 3.66, 2 at 3.76 and 2 at 3.83 Å)", "Co": "2 Co at 2.24 Å (126° apart) and 7 Ca (6 at 2.89 to 3.04 and 1 at 3.53 Å)"}, "lowest_mixture_of_other_formulas": [{"formula": "Ca", "share_of_atoms": 0.667}, {"formula": "Co", "share_of_atoms": 0.333}], "energy_above_that_mixture_meV_per_atom": 131}, "notes_on_the_results": {"notes": ["The strongest bonds, judged by their lengths, form layers, and the shortest contact between those is Ca–Ca at 3.97 Å.", "The formation energy is relative to fcc Ca and ferromagnetic fcc Co (lower in r²SCAN+rVV10 than its usual form).", "Another structure of this formula, one from OQMD in space group C2/m, lies 1 meV per atom below the crystal, which counts as a tie, and has nearly the same volume.", "In its magnetic order, a distortion shifts atoms by up to 0.01 Å, which is averaged out in the structure that is given.", "The Ca–Ca contact of 3.97 Å isn't counted as a bond, but is at most 5% longer than the bonds in Ca metal, so the crystal's bonding may well be three-dimensional after all."]}, "run_times": {"relaxation_and_ground_state": ["The learned potential PET-OMat, first guess at the structure, which DFT may not use (12 atoms): 7 s on 4 vCPUs (Intel Xeon).", "r²SCAN+rVV10 single point, 2 runs (12 atoms): 13 s (140 k-points, light settings) and 56 s (24 k-points, spin-polarised) on 4 vCPUs (Intel Xeon).", "r²SCAN+rVV10 single point, 13 runs (spin-polarised): from 10 s (12 atoms, 140 k-points, light settings) to 4.7 min (24 atoms, 132 k-points) on 16 vCPUs, summing to 14 min.", "r²SCAN+rVV10 relaxation, 2 runs (spin-polarised): 52 s (12 atoms, 112 k-points, 5 steps) and 4.2 min (24 atoms, 56 k-points, 9 steps) on 16 vCPUs (Intel Xeon).", "r²SCAN+rVV10 single point (12 atoms, 140 k-points, spin-polarised, light settings): 8.9 min on 16 vCPUs (Intel Xeon).", "r²SCAN+rVV10 single point with band energies (24 atoms, 132 k-points, bands at 84 k-points, spin-polarised): 6.2 min on 16 vCPUs (Intel Xeon).", "Together these used 9.2 vCPU-hours."]}}